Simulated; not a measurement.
{"formula": "ZrOF2", "space_group": "Pca2_1", "property": "Seebeck coefficient against doping and temperature", "of": {"carriers": "holes"}, "method": {"name": "Boltzmann equation at a constant relaxation time, on r²SCAN's bands with spin–orbit coupling and without rVV10", "program": "The DFT code and BoltzTraP2 26.3.1", "known_error": "In our only tests with gaps over 1 eV in r²SCAN, on three oxides and TiCoSb, whose gaps reach 2.2 eV, it fell short of all 14 measured coefficients, typically by a third."}, "notes": ["BoltzTraP2 interpolated the bands from 293 k-points that symmetry leaves distinct, and misses further points near the edges by about 1 meV.", "Each mass is that of one parabolic band with as many holes and the same conductivity or Seebeck coefficient.", "While one sign of carrier conducts, the coefficient depends on how the relaxation time changes with energy, and not on its length. The second set of values has scattering in proportion to the density of states, which in doped crystals missed measurements by more, nearly always falling short, and sometimes had the wrong sign.", "Doping only moves the Fermi level in the static crystal's bands, which is crude at 10²¹ per cm³. Phonon drag and polarons are left out, and whether the crystal can be so doped or so heated isn't calculated.", "The remaining notes are on the crystal's structure and ground state.", "The gap of a halide in r²SCAN+rVV10 is typically 25 to 35% too narrow, by our tests."], "caution": "Some of these results are doubtful; see the notes after them.", "values": {"net_doping_per_cm3": [1e+18, 1e+19, 1e+20, 1e+21], "seebeck_coefficient_microvolt_per_K": {"300 K": [658, 460, 263, 98], "600 K": [745, 547, 350, 166], "900 K": [792, 594, 396, 204]}, "seebeck_coefficient_with_scattering_by_density_of_states_microvolt_per_K": {"300 K": [638, 440, 242, 51], "600 K": [699, 501, 303, 116], "900 K": [746, 548, 350, 162]}, "seebeck_coefficient_by_axis_microvolt_per_K": {"a": {"300 K": [676, 478, 280, 119], "600 K": [771, 573, 376, 189], "900 K": [815, 617, 419, 223]}, "b": {"300 K": [547, 348, 149, 57], "600 K": [648, 451, 258, 125], "900 K": [744, 549, 355, 202]}, "c": {"300 K": [640, 442, 244, 62], "600 K": [701, 503, 305, 114], "900 K": [738, 540, 342, 147]}}, "conductivity_over_relaxation_time_1e18_per_ohm_m_s": {"300 K": [0.01, 0.1, 1.0, 10], "600 K": [0.01, 0.1, 1.0, 9.8], "900 K": [0.0095, 0.095, 0.94, 9.2]}, "conductivity_over_relaxation_time_by_axis_1e18_per_ohm_m_s": {"a": {"300 K": [0.016, 0.16, 1.6, 19], "600 K": [0.019, 0.19, 1.9, 21], "900 K": [0.02, 0.2, 2.0, 21]}, "b": {"300 K": [3.4e-05, 0.00033, 0.0026, 0.0063], "600 K": [1.4e-05, 0.00014, 0.0013, 0.0072], "900 K": [9.1e-06, 9.1e-05, 0.00088, 0.0069]}, "c": {"300 K": [0.015, 0.15, 1.5, 11], "600 K": [0.011, 0.11, 1.1, 8.8], "900 K": [0.0085, 0.084, 0.83, 6.9]}}, "fermi_level_below_the_valence_band_top_eV": {"300 K": [-0.14, -0.08, -0.02, 0.09], "600 K": [-0.33, -0.21, -0.09, 0.06], "900 K": [-0.54, -0.36, -0.18, 0.03]}, "conductivity_mass_in_electron_masses": {"300 K": [2.7, 2.7, 2.7, 2.8], "600 K": [2.8, 2.8, 2.8, 2.9], "900 K": [3.0, 3.0, 3.0, 3.1]}, "seebeck_mass_in_electron_masses": {"300 K": [3.6, 3.6, 3.5, 3.5], "600 K": [3.5, 3.5, 3.5, 3.6], "900 K": [3.4, 3.4, 3.4, 3.3]}, "highest_power_factor_over_relaxation_time_1e10_W_per_m_K2_s": {"300 K": 9.6, "600 K": 27, "900 K": 38}, "doping_at_that_power_factor_per_cm3": {"300 K": 1e+21, "600 K": 1e+21, "900 K": 1e+21}, "seebeck_coefficient_at_that_power_factor_microvolt_per_K": {"300 K": 98, "600 K": 166, "900 K": 204}, "with_a_coefficient_of_at_least_100_microvolt_per_K": {"highest_power_factor_over_relaxation_time_1e10_W_per_m_K2_s": {"300 K": 9.4}, "doping_at_that_power_factor_per_cm3": {"300 K": 9e+20}, "seebeck_coefficient_at_that_power_factor_microvolt_per_K": {"300 K": 101}}, "gap_of_these_bands_eV": 4.75}, "structure": {"cell": {"a": 5.267, "b": 7.444, "c": 4.997}, "sites": [["Zr", "4a", 0.0247, 0.1815, 0], ["O", "4a", 0.1449, 0.0388, 0.3427], ["F", "4a", 0.1831, 0.3361, 0.6978], ["F", "4a", 0.2063, 0.7037, 0.7941]], "relaxed_in": "r²SCAN+rVV10", "starting_structure": "a calculated one from the Open Quantum Materials Database"}, "ground_state": {"method": "r²SCAN+rVV10", "program": "dft", "energy_above_hull_meV_per_atom": 52, "magnetic_order": "none"}, "notes_on_the_results": {"notes": ["The bands have a gap of 4.75 eV, against a gap of 4.76 eV without spin–orbit coupling.", "Within 0.3 eV of their top, the valence bands have maxima at Γ (one valley) and at the zone-boundary point k = (0, 0.5, 0) (one valley, 0.12 eV lower). Here k is in the reciprocal axes of the conventional cell. Valleys with a barrier of under 15 meV between them count as one.", "The values without an axis are for grains of all orientations side by side. It can conduct under 5% as well along b as it does at best, so the coefficient there is of little use.", "The highest power factor is sought among the dopings of 10¹⁷ to 10²¹ per cm³ that give the coefficient the carriers' own sign, and leave the Fermi level within 0.5 eV of the gap. At 300, 600 and 900 K it is still rising at one of those limits. At 300 K its coefficient is under 100 μV/K in size, so the carriers' own conduction of heat would leave a poor thermoelectric."]}, "run_times": {"this_property": ["r²SCAN single point, 2 runs (16 atoms): 9 s (75 k-points) and 27 s (200 k-points) on 4 vCPUs (AMD EPYC).", "r²SCAN single point with band energies (16 atoms, 75 k-points, bands at 91 k-points): 11 s on 16 vCPUs (AMD EPYC).", "r²SCAN single point with band energies, 2 runs (16 atoms, 75 k-points): 12 s (bands at 17 k-points) and 18 s (bands at 21 k-points) on 4 vCPUs (AMD EPYC).", "r²SCAN+SOC single point with band energies, 3 runs (16 atoms, 75 k-points): from 14 s (bands at 45 k-points) to 45 s (bands at 187 k-points) on 16 vCPUs (AMD EPYC), summing to 93 s.", "BoltzTraP2, band interpolation and Boltzmann transport (16 atoms, 24 bands, 293 irreducible k-points): 9 s on 4 vCPUs (Intel Xeon).", "BoltzTraP2, band interpolation and search for valleys (16 atoms, 24 bands, 293 irreducible k-points): 3 s on 4 vCPUs (Intel Xeon).", "Together these used 33 vCPU-minutes."]}}